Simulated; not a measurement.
{"material": "GaN with Lu on 8.33% of the cation sites, as a (0001) film at +1% biaxial strain", "series": ["GaN with 4 X on cation sites, in a cell of 48 formula units, as a film at +1% strain: the element X changes", "GaN with 4 Lu on cation sites, in a cell of 48 formula units, as a film: the strain changes", "GaN with n Lu on cation sites, in a cell of 48 formula units, as a film at +1% strain: the number n changes"], "method": "Plane-wave PAW DFT in our DFT code, with static nuclei, in a neutral periodic cell of 48 formula units, Ga44Lu4N48. Structures were searched with the learned potential PET-MAD, which also proposed the steps, and relaxed on r²SCAN+rVV10's forces at the k-point (¼, ¼, ¼). Values in r²SCAN, PBEsol and LDA are each relaxed again in that functional, on its own lattice, and HSE06's are single points on the r²SCAN+rVV10 structures. Energies, gaps and charges are taken on four k-points that include Γ, after a search for lower electronic states, which also tries spin in the main method, and in the others if the gap is narrow. A gap is between the last filled and the first empty level there, a defect's included. The smooth cutoff is centred at 570 eV, or 510 eV in HSE06. The film is a bulk cell with no surfaces, whose plane is held at this strain from the same composition's stress-free wurtzite phase (positive is tensile). Its height is free. The cations are in one fixed quasi-random arrangement. Coordinations are Hoppe's effective ones, with their weighted bond lengths. The layered structure is the wurtzite's own cell, relaxed with each column's mean buckling held at zero, so it needn't be a minimum. Two cells' levels are lined up by the mean electrostatic potential at their N atoms. There is no vibrational, surface or interface energy.", "known_errors": ["The checks against measurements give mean differences, for r²SCAN+rVV10 unless another method is named. Our marks were set beforehand. A value's is in brackets, and changes between compositions or stresses have to be within 50% of their size, with 80% going the right way.", "The lattice constant a, against AlScN and GaScN films: 0.8% off on 13 values (mark 1%); the changes are 31% off; 9 of 9 go the right way. This met our marks.", "The ratio c/a, against AlScN, AlBN, GaScN and ZnMgO films: 0.9% off on 20 values (mark 1.5%); the changes are 33% off; 12 of 12 go the right way. This met our marks.", "The HSE06 gap, against AlScN, AlBN, AlYN and ZnMgO films: 12% off on 13 values (mark 10%); the changes are 39% off; 7 of 8 go the right way. This missed our marks.", "The dopant's share past which rock salt is lower than wurtzite, against where it first appears in films: 33% off on 4 values (mark 25%). This missed our marks. It's 49% against 35 to 40% in AlScN, 37% against 58% in ZnMgO, and 19% against 30% in AlCrN.", "Other dopants weren't checked, nor the effects of vacancies or strain.", "VASP's r²SCAN+rVV10 differs by 1% on 7 energies (of 339 meV per formula unit on average).", "In undoped crystals, on 33 energies (of 350 meV per formula unit on average), the differences from the RPA are 3% for r²SCAN+rVV10, 5% for r²SCAN, 9% for PBEsol, 6% for LDA and 4% for HSE06.", "A doped cell's stress-free phases are searched twice, the second time harder. So a lower form may remain.", "Another quasi-random arrangement of the dopants changed 36 energies between phases by 5% on average, and 27 meV per formula unit at most."], "energy_over_the_wurtzite_phase_meV_per_formula_unit": {"layered hexagonal (held flat)": {"r²SCAN+rVV10": 465.2, "r²SCAN": 462.6, "PBEsol": 441.8, "LDA": 462.7, "HSE06": 471.1, "methods_agree_on_the_sign": "yes"}}, "lowest_of_these": {"r²SCAN+rVV10": "wurtzite", "r²SCAN": "wurtzite", "PBEsol": "wurtzite", "LDA": "wurtzite", "HSE06": "wurtzite"}, "changes": {"from": "GaN with Lu on 8.33% of the cation sites, as a (0001) film at 0% biaxial strain", "the layered hexagonal (held flat) phase's energy over the wurtzite phase's, in meV per formula unit": {"r²SCAN+rVV10": -49.7, "r²SCAN": -44.9, "PBEsol": -47.5, "LDA": -51.5, "HSE06": -45.5, "methods_agree_on_the_sign": "yes"}, "the wurtzite phase's gap, in eV": {"r²SCAN+rVV10": -0.16, "r²SCAN": -0.15, "PBEsol": -0.15, "LDA": -0.15, "HSE06": -0.16, "methods_agree_on_the_sign": "yes"}, "the wurtzite phase's last filled and first empty levels, in eV": {"HSE06": [0.08, -0.08]}}, "phases": {"wurtzite": {"search": "PET-MAD relaxed 17 starts, of which 17 kept this phase, and r²SCAN+rVV10 refined 1.", "r²SCAN+rVV10": {"a_A": 3.253, "c_A": 5.171, "c_over_a": 1.589, "mean_u": 0.3818, "least_and_most_buckling_of_a_column_A": [0.5, 0.65], "volume_per_cation_site_A3": 23.7, "by_element": {"Ga": {"coordination": 4.0, "bond_A": 1.96, "bader_charge_e": 1.65}, "Lu": {"coordination": 4.0, "bond_A": 2.156, "bader_charge_e": 1.97}, "N": {"coordination": 3.9, "bond_A": 1.969, "bader_charge_e": -1.68}}, "mean_stress_in_the_plane_GPa": 3.8}, "r²SCAN": {"a_A": 3.261, "c_A": 5.183}, "PBEsol": {"a_A": 3.258, "c_A": 5.181}, "LDA": {"a_A": 3.227, "c_A": 5.135}, "gap_eV": {"r²SCAN+rVV10": 2.25, "r²SCAN": 2.25, "PBEsol": 1.8, "LDA": 2.04, "HSE06": 3.11}}, "layered hexagonal (held flat)": {"r²SCAN+rVV10": {"a_A": 3.253, "c_A": 4.953, "c_over_a": 1.522, "mean_u": 0.5, "least_and_most_buckling_of_a_column_A": [0.0, 0.0], "volume_per_cation_site_A3": 22.7, "by_element": {"Ga": {"coordination": 3.1, "bond_A": 1.869, "bader_charge_e": 1.69}, "Lu": {"coordination": 4.3, "bond_A": 2.142, "bader_charge_e": 1.96}, "N": {"coordination": 3.0, "bond_A": 1.878, "bader_charge_e": -1.71}}, "mean_stress_in_the_plane_GPa": -13.2}, "r²SCAN": {"a_A": 3.261, "c_A": 5.011}, "PBEsol": {"a_A": 3.258, "c_A": 4.965}, "LDA": {"a_A": 3.227, "c_A": 4.907}, "gap_eV": {"r²SCAN+rVV10": 2.09, "r²SCAN": 2.05, "PBEsol": 1.62, "LDA": 1.89, "HSE06": 2.94}, "last_filled_and_first_empty_levels'_shifts_from_the_wurtzite_phase_eV": {"HSE06": [0.43, 0.25]}}}, "r²SCAN+rVV10_structure_of_the_wurtzite_phase": {"cell_A": [[9.76, 0.0, 0.0], [0.0, 11.27, 0.0], [0.0, 0.0, 10.342]], "fractional_positions": {"Ga": "0.9994 0.0017 0.0002; 0.1654 0.2503 0.9990; 0.0012 0.1666 0.2510; 0.1589 0.4148 0.2476; 0.9948 0.9997 0.5010; 0.1610 0.2514 0.5010; 0.9998 0.1672 0.7500; 0.1638 0.4184 0.7527; 0.9988 0.5005 0.0001; 0.1648 0.7496 0.9999; 0.0024 0.6671 0.2509; 0.1603 0.9155 0.2471; 0.9942 0.4984 0.5012; 0.1598 0.7531 0.5010; 0.0003 0.6658 0.7499; 0.1636 0.9165 0.7547; 0.3323 0.0002 0.0031; 0.5004 0.2475 0.0035; 0.3302 0.1713 0.2482; 0.5054 0.4090 0.2508; 0.5056 0.2454 0.4978; 0.3314 0.1618 0.7530; 0.3319 0.5010 0.0082; 0.4961 0.7524 0.9961; 0.3294 0.6765 0.2488; 0.5018 0.9194 0.2472; 0.5052 0.7530 0.5047; 0.3286 0.6697 0.7514; 0.5006 0.9172 0.7535; 0.6682 0.0002 0.0000; 0.8341 0.2489 0.0004; 0.6692 0.1643 0.2501; 0.8358 0.4110 0.2507; 0.6732 0.9980 0.5003; 0.8336 0.2488 0.5002; 0.6688 0.1608 0.7500; 0.8381 0.4159 0.7513; 0.6683 0.4956 0.0010; 0.8386 0.7530 0.9982; 0.8378 0.9202 0.2503; 0.6762 0.4998 0.5028; 0.8347 0.7505 0.5036; 0.6714 0.6697 0.7528; 0.8356 0.9174 0.7509", "Lu": "0.3327 0.9998 0.4922; 0.5000 0.4141 0.7465; 0.3294 0.5035 0.4817; 0.6669 0.6677 0.2433", "N": "0.0003 0.0039 0.1884; 0.1643 0.2509 0.1872; 0.9984 0.1643 0.4409; 0.1452 0.4096 0.4339; 0.0002 0.0015 0.6911; 0.1671 0.2505 0.6920; 0.9999 0.1670 0.9391; 0.1664 0.4175 0.9437; 0.9969 0.5013 0.1887; 0.1636 0.7502 0.1878; 0.9980 0.6638 0.4413; 0.1471 0.9118 0.4341; 0.0001 0.4996 0.6910; 0.1634 0.7527 0.6912; 0.0004 0.6657 0.9385; 0.1653 0.9166 0.9442; 0.3305 0.0022 0.1966; 0.5008 0.2447 0.1916; 0.3311 0.1844 0.4349; 0.5189 0.4097 0.4428; 0.3306 0.9961 0.7013; 0.5002 0.2303 0.6855; 0.3326 0.1667 0.9431; 0.4970 0.4158 0.9548; 0.3333 0.5012 0.2036; 0.4852 0.7596 0.1817; 0.3329 0.6905 0.4363; 0.5191 0.9117 0.4347; 0.3188 0.5081 0.6900; 0.5003 0.7501 0.6954; 0.3311 0.6662 0.9415; 0.5002 0.9192 0.9421; 0.6694 0.9997 0.1885; 0.8355 0.2466 0.1899; 0.6708 0.1626 0.4391; 0.8342 0.4137 0.4398; 0.6691 0.9961 0.6906; 0.8328 0.2493 0.6903; 0.6672 0.1665 0.9402; 0.8347 0.4147 0.9401; 0.6697 0.4837 0.1875; 0.8500 0.7593 0.1854; 0.6686 0.6657 0.4519; 0.8345 0.9149 0.4400; 0.6832 0.5072 0.6908; 0.8366 0.7526 0.6931; 0.6676 0.6668 0.9466; 0.8342 0.9184 0.9394"}}, "run_times": ["one phase's search with PET-MAD, and its r²SCAN+rVV10 relaxations in our DFT code (96 atoms): 175 s on 4 vCPUs (AMD EPYC).", "one phase's search with PET-MAD, and its r²SCAN+rVV10 relaxations in our DFT code (96 atoms): 116 s on 8 vCPUs (AMD EPYC).", "one phase's r²SCAN+rVV10 relaxations in our DFT code as a clamped film, with starts and steps from PET-MAD (96 atoms): 237 s on 8 vCPUs (Intel Xeon).", "one route's r²SCAN+rVV10 relaxations and elastic bands in our DFT code, with starts and steps from PET-MAD (96 atoms): 2,174 s on 8 vCPUs (Intel Xeon).", "r²SCAN+rVV10 single points in our DFT code, with a search for lower electronic states and Bader charges (96 atoms): 380 s on 8 vCPUs (Intel Xeon).", "the phases, bands and saddle relaxed again in r²SCAN, in our DFT code, with steps from PET-MAD (96 atoms): 706 s on 8 vCPUs (Intel Xeon).", "r²SCAN single points in our DFT code, with a search for lower electronic states (96 atoms): 152 s on 8 vCPUs (Intel Xeon).", "the phases, bands and saddle relaxed again in PBEsol, in our DFT code, with steps from PET-MAD (96 atoms): 675 s on 8 vCPUs (Intel Xeon).", "PBEsol single points in our DFT code, with a search for lower electronic states (96 atoms): 114 s on 8 vCPUs (Intel Xeon).", "the phases, bands and saddle relaxed again in LDA, in our DFT code, with steps from PET-MAD (96 atoms): 431 s on 8 vCPUs (AMD EPYC).", "LDA single points in our DFT code, with a search for lower electronic states (96 atoms): 192 s on 8 vCPUs (Intel Xeon).", "HSE06 single points in our DFT code, with a search for lower electronic states (96 atoms): 1,479 s on 16 vCPUs (Intel Xeon 6975P-C)."]}